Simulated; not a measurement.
{"formula": "WO2", "space_group": "P2_1/c", "property": "relaxed structure and ground state", "method": {"name": "LDA", "program": "dft", "in_general": "The crystal is relaxed with density functional theory in a plane-wave PAW code, using LDA, the local density approximation, with spin. DFT starts from a learned potential's guess (PET-MAD or PET-OMat) where that lies near the starting structure, and from the starting structure too where the guess goes far. A few collinear magnetic orders are tried wherever a moment survives, and the relaxation keeps the starting symmetry unless such an order lowers it. All this is at 0 K, for perfectly ordered crystals, without zero-point energy, spin–orbit coupling, a Hubbard U or long-range dispersion forces.", "caveats": ["Its PAW files were made for PBE, and in tests two programs' LDA formation energies typically differed by 0.01 eV per atom, and by 0.02 in oxides."]}, "values": {"volume_Å3_per_atom": 10.8, "density_g_per_cm3": 11.07, "formation_energy_eV_per_atom": -2.312, "band_gap_eV": 0.0, "magnetic_order": "none"}, "structure": {"cell": {"a": 5.526, "b": 4.862, "c": 5.615, "beta": 120.81}, "sites": [["W", "4e", 0.2314, 0.0059, 0.2179], ["O", "4e", 0.1125, 0.7209, 0.3793], ["O", "4e", 0.3912, 0.1999, 0.5935]], "relaxed_in": "LDA", "starting_structure": "a guess that was made from an entry of the Crystallography Open Database, and that a learned potential may have relaxed", "before_relaxation": {"space_group": "P2_1/c", "cell": {"a": 5.564, "b": 4.899, "c": 5.664, "beta": 120.44}, "sites": [["W", "4e", 0.2309, 0.0088, 0.2162], ["O", "4e", 0.1138, 0.7212, 0.3793], ["O", "4e", 0.3901, 0.1981, 0.5916]]}}, "notes_on_the_results": {"notes": ["Relaxed WO₂: space group P2_1/c, 12 atoms in the primitive cell, 10.80 Å³ per atom, 11.07 g/cm³", "Neighbours: W has 6 O at 1.94 to 2.05 Å and 1 W at 2.47 Å [WO₆ octahedron, angles 84 to 103°]. O1 has 3 W (1 at 1.94, 1 at 1.99 and 1 at 2.00 Å). O2 has 3 W (1 at 1.99 and 2 at 2.05 Å).", "Formation energy: −2.312 eV per atom, from bcc W (space group Im-3m) and O₂ molecules.", "Magnetism: no moments. No lower state came from starting with parallel or opposed spins.", "Band gap (LDA): none, so it is a metal. Its electrons could fill whole bands, but these overlap the next by at least 1.02 eV. The density of states at the Fermi level, averaged over about 0.1 eV, is 0.14 per eV per atom."]}, "run_times": {"this_calculation": ["The learned potential PET-MAD, first guess at the structure, which DFT may not use (12 atoms): 10 s on 4 vCPUs (Intel Xeon).", "LDA single point, 11 runs: from 4 s (12 atoms, 126 k-points, light settings) to 12 s (12 atoms, 672 k-points) on 4 vCPUs (AMD EPYC), summing to 73 s.", "LDA single point (24 atoms, 72 k-points, spin-polarised, light settings): 5 s on 16 vCPUs (AMD EPYC).", "LDA relaxation (12 atoms, 288 k-points, 9 steps): 6 s on 16 vCPUs (AMD EPYC).", "LDA single point with band energies (12 atoms, 336 k-points, bands at 482 k-points): 7 s on 16 vCPUs (AMD EPYC).", "Together these used 10 vCPU-minutes."]}}